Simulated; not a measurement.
{"formula": "TlSrAsS4", "space_group": "P2_1/m", "property": "band gap", "method": {"name": "HSE06, without phonons or spin–orbit coupling, but for the values that name the coupling", "program": "dft", "known_error": "In our tests on 150 semiconductors to which it gave 1 to 4 eV, HSE06 missed the measured gap by 0.3 eV on average, and was up to about 1 eV too narrow in ionic ones."}, "notes": ["HSE06's band edges were sought on its k-mesh, at points where the ground state's bands lie at or near their edges, and where its own levels pointed to a narrower gap. So a place that symmetry doesn't fix is usually taken from those bands, and is only rough.", "The change that spin–orbit coupling makes to the gap is from HSE06 made self-consistent with it.", "Coordinates of k are in the reciprocal axes of the conventional cell."], "values": {"band_gap_eV": 2.54, "gap_type": "indirect", "valence_top_at": "near k = (0, 0.38, 0.5)", "conduction_bottom_at": "zone-boundary point k = (0.5, 0, −0.5)", "least_direct_gap_eV": 2.75, "least_direct_gap_at": "zone-boundary point k = (0.5, 0, −0.5)", "band_gap_with_spin_orbit_eV": 2.49, "least_direct_gap_with_spin_orbit_eV": 2.71}, "structure": {"cell": {"a": 6.813, "b": 6.688, "c": 8.455, "beta": 107.26}, "sites": [["Tl", "2e", 0.2275, 0.25, 0.4299], ["Sr", "2e", 0.2616, 0.25, 0.9437], ["As", "2e", 0.7077, 0.25, 0.8002], ["S", "2e", 0.882, 0.25, 0.0623], ["S", "2e", 0.9005, 0.25, 0.6392], ["S", "4f", 0.4986, 0.0053, 0.2454]], "relaxed_in": "r²SCAN+rVV10", "starting_structure": "a calculated one from the Alexandria database"}, "ground_state": {"method": "r²SCAN+rVV10", "program": "dft", "energy_above_hull_meV_per_atom": 0, "band_gap_eV": 1.97, "band_gap_with_spin_orbit_eV": 1.92, "magnetic_order": "none"}, "run_times": {"this_property": ["HSE06 single point with band energies, 2 runs (14 atoms): 8 s (12 k-points, bands at 2 k-points) and 17 s (24 k-points, bands at 7 k-points) on 16 vCPUs.", "HSE06+SOC single point with band energies (14 atoms, 12 k-points, bands at 2 k-points): 1.8 min on 16 vCPUs (Intel Xeon).", "Together these used 35 vCPU-minutes."]}}